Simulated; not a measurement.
{"formula": "SbAsO4", "space_group": "P2_1/c", "property": "relaxed structure and formation energy", "method": {"name": "r²SCAN", "program": "dft", "known_error": "On oxides and halides in our tests, it missed measured formation enthalpies by 0.07 eV per atom and volumes by 1% on average. Its competing phases and elements may have used any of our builds. Put on one zero, their energies agreed within 0.13 meV per atom in nine of ten, but about one magnetic run in fifty ended in another state."}, "notes": ["A learned potential took the relaxation's first steps, and DFT finished it. No distortion of lower symmetry was looked for, except any that an order of spins or orbitals brings, so the crystal may be unstable against one.", "The values with spin–orbit coupling rest on a further run, with no atom moved. All the others leave it out.", "The hull is built from a list of measured and predicted phases of these elements, in the same method. Most of those were relaxed by a learned potential and then loosely by DFT, which in a few left the potential's cell as it was.", "A label such as O1 counts that element's sites, in the structure's order.", "The formation energy is relative to rhombohedral Sb, black As (not its usual form) and O₂ molecules.", "The gap in r²SCAN is typically 20 to 30% too narrow, by our tests."], "values": {"formation_energy_eV_per_atom": -1.317, "energy_above_hull_meV_per_atom": 74, "cohesive_energy_eV_per_atom": 4.11, "band_gap_eV": 3.4, "gap_is_direct": false, "least_direct_gap_eV": 3.68, "density_g_per_cm3": 5.17, "volume_Å3_per_atom": 13.95, "magnetic_order": "none", "formation_energy_with_spin_orbit_eV_per_atom": -1.308, "band_gap_with_spin_orbit_eV": 3.37, "least_direct_gap_with_spin_orbit_eV": 3.64, "dimensions_of_bonding": 3, "is_polar": false, "nearest_neighbours_Å": {"As–O": 1.65, "Sb–O": 2.06}, "neighbours": {"Sb": "7 O (3 at 2.06 to 2.10 and 4 at 2.57 to 2.85 Å) [SbO₃ trigonal pyramid; 2 more O at 3.23 to 3.31 Å]", "As": "4 O (1 at 1.65, 1 at 1.70 and 2 at 1.72 Å) [AsO₄ tetrahedron, angles 103 to 119°]", "O1": "1 As at 1.72 Å and 2 Sb at 2.10 and 2.80 Å", "O2": "1 As at 1.70 Å and 1 Sb at 2.09 Å (As–O–Sb 123°)", "O3": "1 As at 1.72 Å and 2 Sb at 2.06 and 2.75 Å", "O4": "1 As at 1.65 Å and 2 Sb at 2.57 and 2.85 Å"}, "shortest_distances_of_other_pairs_Å": {"Sb–Sb": 3.94}, "lowest_mixture_of_other_formulas": [{"formula": "SbO(AsO4)", "space_group": "P2_12_12_1", "share_of_atoms": 0.389, "formation_energy_eV_per_atom": -1.389, "structure_is_from": "the Materials Project"}, {"formula": "SbO2", "space_group": "C2/c", "share_of_atoms": 0.333, "formation_energy_eV_per_atom": -1.499, "structure_is_from": "the Materials Project"}, {"formula": "As2O3", "space_group": "P2_1/c", "share_of_atoms": 0.278, "formation_energy_eV_per_atom": -1.265, "structure_is_from": "the Materials Project"}], "energy_above_that_mixture_meV_per_atom": 74}, "measured": ["Measured on SbAsO4 (P21/m): volume 14.65 Å³/atom (diffraction)."], "structure": {"cell": {"a": 6.752, "b": 7.432, "c": 8.122, "beta": 124.78}, "sites": [["Sb", "4e", 0.1761, 0.0916, 0.2933], ["As", "4e", 0.3126, 0.6738, 0.2096], ["O", "4e", 0.1433, 0.6329, 0.6229], ["O", "4e", 0.1434, 0.5236, 0.2366], ["O", "4e", 0.3317, 0.597, 0.0188], ["O", "4e", 0.4035, 0.2044, 0.1038]], "relaxed_in": "r²SCAN", "before_relaxation": {"source": "a guess, made by putting other elements into another crystal's structure, and relaxing or resizing it with learned potentials", "space_group": "P2_1/c", "cell": {"a": 6.712, "b": 7.448, "c": 8.152, "beta": 125.24}, "sites": [["Sb", "4e", 0.1791, 0.0932, 0.2958], ["As", "4e", 0.3154, 0.674, 0.2111], ["O", "4e", 0.1444, 0.6334, 0.6247], ["O", "4e", 0.1486, 0.5218, 0.2388], ["O", "4e", 0.3391, 0.5965, 0.0231], ["O", "4e", 0.3967, 0.2073, 0.1014]]}}, "notes_on_the_results": {"notes": ["Through its 7 O, Sb shares edges with 2 Sb and 1 As, and corners with 2 Sb and 5 As. Through its 4 O, As shares an edge with 1 Sb, and corners with 5 Sb.", "Another structure of this formula, a measured one (COD 9011214) in space group P2_1/m, whose strongest bonds, judged by their lengths, form layers, lies 54 meV per atom below the crystal. That structure has a formation energy of −1.370 eV per atom and 15.3 Å³ per atom, and is listed with 12 atoms in its primitive cell. On its own mesh of k-points, that structure's gap is 3.9 eV in r²SCAN.", "The relaxed crystal is itself among the listed phases, one built by analogy with a form of BiAsO₄.", "No moments survive from a start with parallel spins.", "The band gap is indirect, from a point near k = (0.05, 0, 0.12) to the zone-boundary point k = (0.5, 0.5, 0). The least direct gap lies at a point near k = (0.47, 0.36, 0.07). Here k is in the reciprocal axes of the conventional cell."]}, "run_times": {"relaxation_and_ground_state": ["The learned potential PET-MAD, first guess at the structure, which DFT may not use (24 atoms): 13 s on 4 vCPUs (Intel Xeon).", "r²SCAN single point (24 atoms, 36 k-points, spin-polarised): 12 s on 16 vCPUs (AMD EPYC).", "r²SCAN single point (24 atoms, 3×3×3 k-mesh): 8 s on 4 vCPUs (AMD EPYC).", "r²SCAN relaxation, 3 runs (24 atoms): from 11 s (120 k-points, 2 steps) to 13 s (36 k-points, 7 steps) on 16 vCPUs (AMD EPYC), summing to 36 s.", "r²SCAN single point with band energies, 3 runs (24 atoms, 36 k-points): from 10 s (bands at 49 k-points) to 16 s (bands at 90 k-points) on 16 vCPUs (AMD EPYC), summing to 36 s.", "r²SCAN single point with band energies, 2 runs (24 atoms, 36 k-points): 16 s (bands at 6 k-points) and 16 s (bands at 8 k-points) on 4 vCPUs (AMD EPYC).", "r²SCAN+SOC single point with band energies (24 atoms, 3×3×3 k-mesh, bands at 17 k-points): 17 s on 16 vCPUs (AMD EPYC).", "Together these used 30 vCPU-minutes."]}}